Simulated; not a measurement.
{"formula": "CuPdPtS4", "space_group": "Imma", "property": "magnetic ground state among collinear orders", "method": {"name": "r²SCAN", "program": "dft", "known_error": "On metals with no moment on V to Ni or in an f shell in our tests, it told rightly whether a magnet has a net moment or is an antiferromagnet in 4 of 7, gave moments to 7 of 18 that have no magnetic order, and made weak magnets' moments several times too large. Its competing phases and elements may have used any of our builds. Put on one zero, their energies agreed within 0.13 meV per atom in nine of ten, but about one magnetic run in fifty ended in another state."}, "notes": ["The moments are spins alone, and a site's is that within a sphere whose radius is about 0.4 of its atom's shortest bond.", "A label such as S2 counts that element's sites, in the structure's order.", "The values with spin–orbit coupling rest on a further run, with no atom moved and the spins started along c. All the others leave it out."], "caution": "Some of these results are doubtful; see the notes after them.", "structure": {"cell": {"a": 6.851, "b": 7.045, "c": 10.285}, "sites": [["Cu", "4e", 0, 0.25, 0.6436], ["Pd", "4c", 0.25, 0.25, 0.25], ["Pt", "4a", 0, 0, 0], ["S", "8h", 0, 0.0163, 0.2315], ["S", "8i", 0.237, 0.25, -0.0008]], "relaxed_in": "r²SCAN", "starting_structure": "a calculated one from the Alexandria database"}, "values": {"magnetic_order": "antiferromagnetic", "kind_of_order_is_decided_in_this_method": true, "net_moment_μB_per_formula_unit": 0.0, "site_moments_μB": {"Pd": [0.29, -0.29], "S2": [0.09, -0.09]}, "with_spin_orbit": {"sizes_of_spin_moments_μB": {"Pd": 0.27}}, "without_it_on_the_same_k_points": {"sizes_of_spin_moments_μB": {"Pd": 0.28}}, "list_of_orders": [{"order": "the ground state's order (spins opposed in all of the Pd–Pd pairs at 6.18 Å)", "energy_meV_per_magnetic_atom": -2.4}, {"order": "no moments", "energy_meV_per_magnetic_atom": 0}]}, "ground_state": {"method": "r²SCAN", "program": "dft", "energy_above_hull_meV_per_atom": 32}, "notes_on_the_results": {"notes": ["By their coarse meshes of k-points, the list's energies can be several meV off.", "Spins are parallel out to 3.43 Å, and opposed in all of the Pd–Pd pairs at 6.23 Å and in none at 6.85 Å. The spins form alternating (001) layers, 5.1 Å apart. Only some starts reach its moments, and DFT often gives such a metal moments that the real one lacks, so this one's may not be real.", "This is the lowest state found from nine collinear starts. The list's distances and energies, per Pd, are from rougher runs with fewer k-points, on the structure relaxed from parallel spins. With the two compared states relaxed and with the full k-points, this state lies 13.8 meV per Pd below the state without moments.", "This order ends lower than in the list, after a relaxation that strains the crystal by up to 1.4% and shifts atoms by up to 0.04 Å."]}}